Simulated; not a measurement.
{"formula": "MgMn5Cr(PO4)6", "space_group": "P1", "property": "Bader charges", "method": {"name": "r²SCAN+U (U = 1.7 eV on Mn and 1 eV on Cr), with Bader's analysis of the density", "program": "our DFT code", "known_error": "In our tests on over 100 crystals, our DFT code's and VASP's mean charges of an element differed by 0.01 e in the median, and by about 0.3 e at most, in perchlorates, where our DFT code's match a calculation with all the electrons."}, "notes": ["Sites are numbered by element in the order of the structure's list, and are given only where an element's atoms differ by 0.05 e or more.", "A Bader charge is not an oxidation state: in a salt it's usually smaller, and in an alloy it also counts how the atoms share the space.", "Our own script averages the atoms' charges, and gives any maximum of the density on a bond between two like atoms of a non-metal or metalloid to those atoms.", "The remaining notes are on the crystal's structure and ground state.", "In our tests on oxides, the gap in r²SCAN with a U missed measured ones by 0.5 eV on average, and was about as often too wide as too narrow.", "r²SCAN+U can choose the wrong magnetic order, or give one to a crystal that really has none."], "structure": {"cell": {"a": 8.319, "b": 8.613, "c": 8.599, "alpha": 60.48, "beta": 60.38, "gamma": 87.64}, "sites": [["Mg", "1a", -0.0012, 0.0026, -0.0065], ["Mn", "1a", 0.1919, 0.7808, 0.21], ["Mn", "1a", 0.2598, 0.1632, 0.4617], ["Mn", "1a", 0.3196, 0.4906, 0.7919], ["Mn", "1a", 0.7417, 0.6057, 0.5185], ["Mn", "1a", 0.8035, 0.9692, 0.7966], ["Cr", "1a", 0.6782, 0.281, 0.2157], ["P", "1a", 0.0082, 0.0964, 0.2954], ["P", "1a", 0.4763, 0.1731, 0.71], ["P", "1a", 0.5044, 0.5909, -0.0078], ["P", "1a", 0.526, 0.8964, 0.2776], ["P", "1a", 1.009, 0.393, 0.7107], ["P", "1a", 0.9893, 0.666, 0.0135], ["O", "1a", -0.0057, 0.8621, 0.8434], ["O", "1a", 0.0436, 0.2151, 0.704], ["O", "1a", 0.0115, 0.0674, 0.487], ["O", "1a", 0.1832, 0.2474, 0.0947], ["O", "1a", 0.1764, 0.635, 0.8881], ["O", "1a", 0.1932, 0.4827, 0.6669], ["O", "1a", 0.2779, 0.0418, 0.9013], ["O", "1a", 0.3271, 0.6507, 0.0941], ["O", "1a", 0.3609, 0.8425, 0.2679], ["O", "1a", 0.4828, 0.4021, 0.1751], ["O", "1a", 0.4843, 0.2022, 0.5147], ["O", "1a", 0.4953, 0.061, 0.3065], ["O", "1a", 0.5052, 0.3643, 0.6818], ["O", "1a", 0.5114, 0.5621, 0.8249], ["O", "1a", 0.5429, 0.7384, 0.4534], ["O", "1a", 0.6374, 0.0966, 0.732], ["O", "1a", 0.6914, 0.7284, 0.8741], ["O", "1a", 0.7213, 0.9594, 0.0658], ["O", "1a", 0.8196, 0.1268, 0.3174], ["O", "1a", 0.8364, 0.3332, 0.9288], ["O", "1a", 0.8128, 0.5104, 0.1472], ["O", "1a", 0.9773, 0.5279, 0.534], ["O", "1a", 0.986, 0.7167, 0.1688], ["O", "1a", 1.004, 0.909, 0.3028]], "relaxed_in": "r²SCAN+U (U = 1.7 eV on Mn and 1 eV on Cr)", "starting_structure": "a calculated one from the Materials Project"}, "values": {"mean_charges_e": {"Mg": 1.78, "Mn": 1.82, "Cr": 2.01, "P": 3.9, "O": -1.51}, "charges_of_unlike_sites_e": {"Mn1": 1.96, "Mn2": 1.62, "Mn3": 1.97, "Mn4": 1.62, "Mn5": 1.95, "O1": -1.48, "O2": -1.59, "O3": -1.5, "O4": -1.55, "O5": -1.48, "O6": -1.47, "O7": -1.59, "O8": -1.46, "O9": -1.49, "O10": -1.5, "O11": -1.5, "O12": -1.5, "O13": -1.49, "O14": -1.47, "O15": -1.55, "O16": -1.48, "O17": -1.51, "O18": -1.55, "O19": -1.51, "O20": -1.53, "O21": -1.51, "O22": -1.55, "O23": -1.53, "O24": -1.5}, "mean_basin_volumes_Å3": {"Mg": 5.1, "Mn": 9.6, "Cr": 7.6, "P": 2.8, "O": 15.2}}, "ground_state": {"method": "r²SCAN+U", "program": "our DFT code", "energy_above_hull_meV_per_atom": 47, "magnetic_order": "ferrimagnetic"}, "run_times": {"this_property": ["Our DFT code, r²SCAN+U single point with Bader charges (37 atoms, 144 k-points, spin-polarised): 5.5 min on 16 vCPUs (AMD EPYC)."]}}